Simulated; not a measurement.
{"formula": "Sr2NiPt3Ge4", "space_group": "P-4m2", "property": "orbital make-up of the electronic states", "method": {"name": "r²SCAN, with Löwdin's projections of the states", "program": "our DFT code", "known_error": "In our tests on 61 crystals, our DFT code and VASP agreed within 0.05 eV on a centre and 1 point on a share nine times in ten, but another choice of orbitals often changes a share by 10 to 60% of itself, and typically moves a centre by 0.1 eV, or by 0.3 for an early metal's d and 0.7 for a metal's p."}, "notes": ["Our DFT code projects the states on free atoms' orbitals, made orthogonal by Löwdin's method, and our own script averages over energy, so counts and shares are approximate.", "A shell's centre is the mean energy of the middle 80% of its filled states, over all its element's atoms, and its marks are the means around their 10% and 90% points. Its count includes its share of the bonds, so a formally empty shell has one too.", "Energies are from the Fermi level, and states are counted down to −12 eV, or −17 for Ge 4s and Ge 4p. A shell may have gaps between its marks, so its centre is a mean and needn't be a level. Weight in a distant band can pull a mark far out, and the centre too.", "Densities of states are of both spins, and are converged to about 5%, except beside narrow peaks and in dips. Those at the Fermi level are averaged over about 0.1 eV, so beside a steep edge they take in its tail.", "The rest of the states lies in shells that aren't named, such as most elements' outer s, or in no orbital, as between the atoms. Most metals' empty p shells aren't projected on, so their neighbours' counts and shares take in part of that weight.", "The empty d shell of Sr is projected on for the shares, and not for the counts.", "The d shell of Sr is wide enough to take in part of the neighbours' states, so its weight at the Fermi level can be too high.", "These states are calculated without spin–orbit coupling, which would split Pt 5d."], "values": {"filled_shells": {"Ni 3d": {"electrons_per_atom": 8.9, "centre_eV": -1.71, "lower_mark_eV": -2.8, "upper_mark_eV": -0.7}, "Pt 5d": {"electrons_per_atom": 9.0, "centre_eV": -3.85, "lower_mark_eV": -5.6, "upper_mark_eV": -1.9}, "Ge 4s": {"electrons_per_atom": 1.5, "centre_eV": -8.97, "lower_mark_eV": -10.8, "upper_mark_eV": -2.6}, "Ge 4p": {"electrons_per_atom": 3.0, "centre_eV": -3.52, "lower_mark_eV": -6.3, "upper_mark_eV": -0.5}}, "states_at_the_fermi_level_per_eV_per_atom": 0.47, "mean_states_per_eV_per_atom_in_ranges_from_the_fermi_level": {"−1.5 to 0 eV": 0.59, "−0.3 to 0 eV": 0.55, "0 to 0.3 eV": 0.43, "0 to 1.5 eV": 0.39}, "shares_at_the_fermi_level_percent": {"Ge 4p": 37, "Pt 5d": 19, "Sr 4d": 17, "Ni 3d": 15, "Ge 4s": 4, "the rest": 8}, "states_at_the_fermi_level_per_eV_per_atom_of_its_element": {"Sr 4d": 0.4, "Ni 3d": 0.72, "Pt 5d": 0.3, "Ge 4s": 0.05, "Ge 4p": 0.43}}, "structure": {"cell": {"a": 4.37, "c": 10.062}, "sites": [["Sr", "2g", 0, 0.5, 0.2494], ["Ni", "1a", 0, 0, 0], ["Pt", "1b", 0.5, 0.5, 0], ["Pt", "2g", 0, 0.5, 0.6262], ["Ge", "1c", 0.5, 0.5, 0.5], ["Ge", "1d", 0, 0, 0.5], ["Ge", "2g", 0, 0.5, 0.8812]], "relaxed_in": "r²SCAN", "starting_structure": "a calculated one from the Alexandria database"}, "ground_state": {"method": "r²SCAN", "program": "our DFT code", "energy_above_hull_meV_per_atom": 22, "magnetic_order": "none"}, "notes_on_the_results": {"notes": ["Within 1.5 eV of the Fermi level the density of states, per eV and atom and averaged over about 0.1 eV, is highest (1.01) at the lower end of that range. Within 1.5 eV of the Fermi level it is lowest (0.25) at the upper end of that range."]}, "run_times": {"this_property": ["Our DFT code, r²SCAN single point with density of states, 2 runs (10 atoms, 256 k-points, 1,575-point k-mesh for the density of states): 32 to 35 s each on 16 vCPUs (AMD EPYC).", "Of these, the runs added for the analysis of the shells (methods run: r²SCAN) used 9.3 vCPU-minutes.", "Of these, the runs added for the analysis of the Fermi level (methods run: r²SCAN) used 8.5 vCPU-minutes.", "A calculation may also rest on runs that weren't added for it."]}}